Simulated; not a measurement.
{"formula": "K2TiF6", "space_group": "P6_3mc", "property": "electronic permittivity and Born charges", "method": {"name": "HSE06 perturbation theory, with the ions held, on the structure from r²SCAN", "program": "dft", "known_error": "In our tests of HSE06 on 19 crystals without moments, the electronic permittivity was typically 2% from the measured one, and at worst 35% too low."}, "notes": ["The indices and the reflectance, at normal incidence, hold well below the gap and above the vibrations, and the polarisability is by Clausius and Mossotti's relation. A single permittivity is a mean over directions, and the single index and the reflectance follow from the mean electronic permittivity. The principal indices are listed lowest first, and the birefringence is their spread.", "Tensors have x along a and y in the plane of a and b, and a Born tensor is that of the atom at its site's listed position, with a row for each direction of the field. An element's sites are numbered in the structure's order.", "The structure's stability wasn't tested in HSE06.", "The remaining notes are on the crystal's structure and ground state.", "The gap of a halide in r²SCAN is typically 25 to 35% too narrow, by our tests."], "structure": {"cell": {"a": 5.784, "c": 9.248}, "sites": [["K", "2a", 0, 0, 0], ["K", "2b", "1/3", "2/3", 0.2263], ["Ti", "2b", "1/3", "2/3", 0.8389], ["F", "6c", 0.1758, 0.8242, 0.731], ["F", "6c", 0.4837, 0.5163, 0.9595]], "relaxed_in": "r²SCAN", "starting_structure": "a calculated one from the Materials Cloud three-dimensional crystals database, as copied in the data set Massive Atomic Diversity"}, "values": {"electronic_permittivity": 2.12, "refractive_index": 1.46, "principal_refractive_indices": [1.447, 1.461, 1.461], "birefringence": 0.014, "reflectance_below_the_gap": 0.035, "electronic_polarisability_Å3_per_formula_unit": 8.7, "electronic_permittivity_tensor": [[2.13, 0, 0], [0, 2.13, 0], [0, 0, 2.09]], "born_charges_e": [{"site": "K1", "mean": 1.24, "tensor": [[1.26, 0, 0], [0, 1.26, 0], [0, 0, 1.21]]}, {"site": "K2", "mean": 1.18, "tensor": [[1.17, 0, 0], [0, 1.17, 0], [0, 0, 1.18]]}, {"site": "Ti", "mean": 4.23, "tensor": [[4.31, 0, 0], [0, 4.31, 0], [0, 0, 4.07]]}, {"site": "F1", "mean": -1.13, "tensor": [[-1.36, 0.33, -0.5], [0.33, -0.98, 0.29], [-0.49, 0.28, -1.04]]}, {"site": "F2", "mean": -1.09, "tensor": [[-1.25, 0.29, -0.42], [0.29, -0.91, 0.24], [-0.37, 0.22, -1.11]]}]}, "measured": ["Measured on K2TiF6 (P-3m1): refractive index 1.475 (at 589 nm)."], "ground_state": {"method": "r²SCAN", "program": "dft", "energy_above_hull_meV_per_atom": 11, "magnetic_order": "none"}, "notes_on_the_results": {"notes": ["The remaining notes are on the crystal's structure and ground state.", "The crystal lies 11 meV per atom above another structure of this formula, a measured one (COD 2310962) in space group P-3m1."]}, "run_times": {"this_property": ["HSE06 single point (18 atoms, 18 k-points): 8 s on 16 vCPUs (AMD EPYC).", "HSE06 DFPT permittivity and Born charges with their ground state (18 atoms, 18 k-points, further k-points of its own for the field's response): 36 s on 16 vCPUs (AMD EPYC).", "Together these used 12 vCPU-minutes."]}}